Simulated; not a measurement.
{"formula": "Ba2GaSn3", "space_group": "Cm", "property": "surface energy and work function", "of": {"face": "(0 0 1)", "terminations": ["Sn, with Ba at 0.63 Å beneath it as cut", "Sn, with Ba at 0.82 Å beneath it as cut"]}, "method": {"name": "r²SCAN on a slab", "program": "dft", "known_error": "In our r²SCAN tests, work functions were 0.2 eV too low on average and up to 0.7 (37 faces of 16 crystals), and five elements' mean surface energies within 21% of measurement; compounds' are untested."}, "notes": ["The surface stress is rough: in our test on one face of a metal, it went from 0.8 to 1.9 N/m with the mesh and the thickness.", "The cut breaks 12.7 Ba–Sn (3.48 to 3.63 Å) and 3.2 Sn–Sn (2.93 Å) bonds per nm², for the two new faces together.", "The slab's two sides differ, so its energy and stress are their means, and any pair of numbers is in the order of the terminations.", "The slab is bare and stoichiometric. A learned potential (PET-OMat) chose its cut and starting positions, from which r²SCAN relaxed it, with its middle held. A reconstruction may have been missed, and no other thickness was tried.", "The values leave out spin–orbit coupling."], "values": {"mean_surface_energy_J_per_m2": 0.43, "work_function_eV": [3.28, 3.37], "mean_tensile_surface_stress_averaged_over_directions_N_per_m": 0.9, "outer_atoms_move_out_from_slab_middle_A": [{"Sn": -0.18}, {"Sn": -0.24}]}, "structure": {"cell": {"a": 13.53, "b": 4.649, "c": 8.065, "beta": 126.5}, "sites": [["Ba", "2a", 0, 0, 0], ["Ba", "2a", 0.4919, 0, 0.4991], ["Ga", "2a", 0.192, 0, 0.8651], ["Sn", "2a", 0.2842, 0, 0.6391], ["Sn", "2a", 0.7014, 0, 0.3718], ["Sn", "2a", 0.776, 0, 0.0972]], "relaxed_in": "r²SCAN", "starting_structure": "a calculated one from the Alexandria database", "slab": {"atoms": 12, "thickness_A": 13.0, "surface_cell": {"a": 4.65, "b": 7.15, "gamma": 109.0}}}, "ground_state": {"method": "r²SCAN", "program": "dft", "energy_above_hull_meV_per_atom": 18, "magnetic_order": "none"}, "notes_on_the_results": {"notes": ["Another cut of this face gives 0.47 J/m², as the mean of its two sides."]}, "run_times": {"this_property": ["The learned potential PET-OMat, first guess at the structure, which DFT may not use (6 atoms): 7 s on 4 vCPUs (AMD EPYC).", "The learned potential PET-OMat, screening and relaxations of candidate slabs, 4 runs (at most 112 atoms): from 34 s (1 face) to 2.6 min (14 faces) on 16 vCPUs (AMD EPYC), summing to 5.2 min.", "r²SCAN relaxation in a fixed cell, 6 runs (cell with vacuum): from 30 s (12 atoms, 64 k-points, 5 steps) to 2.6 min (36 atoms, 20 k-points, 6 steps) on 16 vCPUs (Intel Xeon), summing to 6.0 min.", "r²SCAN single point, 10 runs: from 21 s (12 atoms, 144 k-points, cell with vacuum) to 95 s (36 atoms, 42 k-points, cell with vacuum) on 16 vCPUs (Intel Xeon), summing to 9.7 min.", "Together these used 5.6 vCPU-hours.", "These runs were for 6 cuts of its faces together."]}}